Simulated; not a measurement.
{"formula": "C14H18N12NiO8", "space_group": "P-1", "property": "refractive index and optical absorption", "method": {"name": "r²SCAN+rVV10 by independent particles, moved to HSE06's gap, without excitons, local fields, phonons or spin–orbit coupling", "program": "dft", "known_error": "We have no test on magnets, and in our tests on 54 other crystals with direct gaps over 1.2 eV, it missed the refractive index measured below the gap by 3% on average."}, "notes": ["In a magnet one shift for all transitions is crude, and those within an ion's own shell, which colour many such crystals, are missing. Local fields would lower the index and the absorption most for light polarised perpendicular to its chains.", "The onsets share the error of HSE06's gap. In our tests on 44 magnetic insulators of 3d metals, HSE06 missed the measured gap, mostly an edge of absorption, by 0.7 eV on average, and was usually too wide.", "Coordinates of k are in the reciprocal axes of the conventional cell.", "The remaining notes are on the crystal's structure and ground state.", "Without a U, the gap in r²SCAN+rVV10 of a compound with moments on an open d shell can be several times too narrow.", "r²SCAN+rVV10 can choose the wrong magnetic order, or give one to a crystal that really has none."], "caution": "The crystal's structure or ground state is in some doubt; see the notes after the results.", "values": {"refractive_index_at_long_wavelengths": 1.7, "electronic_permittivity": 2.9, "refractive_index_at_589_nm": 1.74, "refractive_index_at_589_nm_by_polarisation": {"at 28° from a": 1.52, "at 24° from c": 1.75, "at 30° from b": 1.92}, "birefringence_at_long_wavelengths": 0.365, "birefringence_at_589_nm": 0.405, "abbe_number": 28, "onset_of_direct_absorption_at_1_per_μm_eV": 4.01, "onset_above_band_gap_eV": 0.33, "onset_of_direct_absorption_at_10_per_μm_eV": 5.13, "direct_absorption_at_589_nm_per_μm": 0, "efficiency_of_an_ideal_solar_cell_0.5_μm_thick_by_direct_absorption_percent": 0.2}, "structure": {"cell": {"a": 7.37, "b": 8.361, "c": 8.564, "alpha": 73.66, "beta": 84.05, "gamma": 88.18}, "sites": [["Ni", "1a", 0, 0, 0], ["C", "2i", 0.014, 0.8676, 0.3616], ["C", "2i", 0.0636, 0.7627, 0.5078], ["C", "2i", 0.1676, 0.7005, 0.2231], ["C", "2i", 0.2123, 0.5942, 0.3716], ["C", "2i", 0.307, 0.438, 0.3763], ["C", "2i", 0.3274, 0.8611, 0.84], ["C", "2i", 0.4707, 0.1146, 0.2214], ["O", "2i", 0.0898, 0.1943, 0.0722], ["O", "2i", 0.2483, 0.7333, 0.8326], ["O", "2i", 0.2596, 0.9764, 0.8959], ["O", "2i", 0.317, 0.3864, 0.8456], ["N", "2i", 0.0678, 0.837, 0.2189], ["N", "2i", 0.1624, 0.6258, 0.5142], ["N", "2i", 0.332, 0.3756, 0.2488], ["N", "2i", 0.3666, 0.3331, 0.5123], ["N", "2i", 0.4068, 0.2301, 0.3132], ["N", "2i", 0.4308, 0.2019, 0.4702], ["H", "2i", -0.0229, 0.2512, 0.1001], ["H", "2i", 0.0728, 0.0248, 0.6425], ["H", "2i", 0.0192, 0.7869, 0.6238], ["H", "2i", 0.1685, 0.2742, -0.0155], ["H", "2i", 0.2108, 0.6729, 0.1088], ["H", "2i", 0.3217, 0.3711, 0.7367], ["H", "2i", 0.3031, 0.5058, 0.8304], ["H", "2i", 0.3905, 0.1344, 0.1178], ["H", "2i", 0.4503, -0.0112, 0.3017]], "relaxed_in": "r²SCAN+rVV10", "starting_structure": "a measured one from the Crystallography Open Database"}, "ground_state": {"method": "r²SCAN+rVV10", "program": "dft", "energy_above_hull_meV_per_atom": 232, "magnetic_order": "ferromagnetic", "kind_of_order_is_decided_in_this_method": false}, "notes_on_the_results": {"notes": ["Every transition is moved up by 1.58 eV, which makes the least direct gap 3.72 eV, as in HSE06. The band gap in HSE06 is 3.67 eV, and without phonons nothing is absorbed between the two.", "The transition across r²SCAN+rVV10's least direct gap, at the zone-boundary point k = (0, 0.5, 0.5), is weak: its Kane energy 2|p|²/m is 0.01 eV, as a mean over polarisations. The first transition at that point whose mean Kane energy is 1 eV or more lies 1.44 eV higher.", "Some polarisation reaches 1 per μm at 3.74 eV, and at 5.07 eV all of them do, a spread of 1.33 eV. The first polarisation lies at 13° from b and the last at 19° from a, 57° apart. In between, the strongest absorption falls back to 0.40 per μm, at 4.58 eV.", "Up to 11 eV, the mean ε₂, smoothed by 0.1 eV, has 6 peaks, of which the lowest in energy and the most prominent are 0.31 at 4.2 eV, 3.3 at 5.3 eV, 2.5 at 5.9 eV and 3.0 at 8.0 eV.", "The remaining notes are on the crystal's structure and ground state.", "Its volume ends 8% smaller and its cell's c ends 6% shorter than in the measured structure from which it began. The calculation leaves out thermal and zero-point expansion.", "The magnetic order is undecided, since the lowest states are too close to rank with confidence. The spins lie 7.4 Å or more apart and hardly couple, so they would be paramagnetic at all but the lowest temperatures."]}, "run_times": {"this_property": ["HSE06 single point with band energies (53 atoms, 18 k-points, bands at 7 k-points, spin-polarised): 60 s on 32 vCPUs (AMD EPYC).", "r²SCAN+rVV10 single point with independent-particle optics (53 atoms, 90 k-points, 231 bands, k·p interpolation between the k-points, spin-polarised): 2.5 min on 16 vCPUs (AMD EPYC).", "r²SCAN+rVV10 single point with independent-particle optics (53 atoms, 90 k-points, 1 k-point for the optics, 73 empty bands, spin-polarised): 2.4 min on 16 vCPUs (AMD EPYC).", "Together these used 1.8 vCPU-hours."]}}